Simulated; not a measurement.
{"formula": "CaSnF6", "space_group": "Fm-3m", "property": "spin–orbit splittings at the band edges", "method": {"name": "r²SCAN with spin–orbit coupling", "program": "dft", "known_error": "In our tests on 11 semiconductors with no atom heavier than tellurium, r²SCAN's split-off energies were typically 5% under the measured ones (in Carrier and Wei, arXiv:cond-mat/0403409), while its gaps are usually too narrow, and its spin splittings have had only one test against measurement (Sakano et al., arXiv:1205.3005)."}, "notes": ["The bands, and so the gap, were made self-consistent with spin–orbit coupling, with no atom moved.", "The crystal has an inversion, which with time reversal keeps every level twofold, so no band's spins are split.", "The remaining notes are on the crystal's structure and ground state.", "The gap of a halide in r²SCAN is typically 25 to 35% too narrow, by our tests."], "values": {"r²SCAN_gap_without_the_coupling_eV": 6.67, "r²SCAN_gap_with_the_coupling_eV": 6.66, "valence_top_at": "Γ", "conduction_bottom_at": "Γ", "valence_split_off_energy_eV": 0.032, "valence_spin_splitting_meV": 0, "valence_spin_splitting_coefficient_α_eV_Å": 0, "conduction_spin_splitting_meV": 0, "conduction_spin_splitting_coefficient_α_eV_Å": 0}, "structure": {"cell": {"a": 8.427}, "sites": [["Ca", "4a", 0, 0, 0], ["Sn", "4b", 0.5, 0.5, 0.5], ["F", "24e", 0.2664, 0, 0]], "relaxed_in": "r²SCAN", "starting_structure": "a calculated one from the Materials Project"}, "ground_state": {"method": "r²SCAN", "program": "dft", "energy_above_hull_meV_per_atom": 0, "magnetic_order": "none"}, "notes_on_the_results": {"notes": ["Without the coupling, the valence edge at Γ is a threefold level. With it, the edge there is fourfold, counting spins, and a twofold level lies 32 meV lower, which is the split-off energy.", "Without the coupling, the conduction edge isn't a threefold level that lies clear of the other bands, so it gets no split-off energy."]}, "run_times": {"this_property": ["r²SCAN+SOC single point with band energies (8 atoms, 4×4×4 k-mesh, with a search for the band edges): 12 s on 16 vCPUs (AMD EPYC)."]}}